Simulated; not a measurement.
{"material": "ScAs on H-terminated diamond(111)", "family": "contacts to diamond", "design": {"semiconductor": "diamond", "face": "(111)", "contact": "ScAs", "termination": "H"}, "name": "ScAs on H-terminated diamond(111)", "semiconductor": "diamond", "semiconductor_face": "(111)", "contact": "ScAs", "contact_structure": "rock salt", "contact_space_group": "Fm-3m", "spin": "none, so any magnetic order is left out", "terminating_element": "H", "segregated_element": null, "method": "Periodic cells of alternating semiconductor and contact, each with two interfaces and its own orientation of the contact, which takes the strain. The learned potential PET-MAD chose each cell's endings and arrangement. Our DFT code then relaxed all but the semiconductor's middle in r²SCAN (PAW, 480 eV). A barrier joins r²SCAN's Fermi level to the bulk's HSE06 band edges through the electrostatic potential in that middle, with spin–orbit coupling in the valence edge. It and the interface energy are means of the cell's two interfaces. The interface energy is against the bulk semiconductor and the strained contact, whose strain energy is the learned potential's, at the chemical potentials given, which are in the middle of any range that is left free, and against the pure element for any added atoms. That with no reservoir has each cell at the potentials that favour it least, of those that the two crystals allow. A relaxation has settled once its forces are under 0.12 eV/Å and the next step promises under 0.03 eV, or once they are under 0.35 eV/Å and two steps have gained under 0.03 eV.", "check_against_measurements": {"summary": "This method failed its comparison with measurements on such contacts. Against published hole barriers of 38 contacts on bare or terminated diamond, it was 0.62 eV off (root mean square), and 0.31 eV too high on average. The difference between two contacts or terminations was 0.66 eV off, which ties with the 0.67 eV of predicting none. Compounds and interface energies are unchecked. That comparison came before terminated faces were made to keep their order, and a rerun of most of those cases was no better. The calculated gap is 5.30 eV, against a measured 5.47 (as quoted by Baumann and Nemanich, Journal of Applied Physics 83, 2072, 1998). So these values are this method's, and aren't known to be a real contact's.", "properties": {}}, "notes": ["arsenic's chemical potential is against its layers as r²SCAN relaxed them, which lie much further apart than in grey arsenic", "every interface is clean and at 0 K; the search lets the outer 3 to 4 Å of each crystal mix, which for a reactive metal can take up most or all of the contact, as that may be only 11 Å thick", "the search is short and can miss the lowest arrangement, and the barriers have no image lowering or band bending", "the k-mesh is shifted to leave out the zone's centre, so states at a band's very edge aren't sampled; a negative barrier means that the Fermi level lies in the band, and its size is rough", "VASP supplied the band edges' small steps from the k-mesh to the true extrema, and the spin–orbit shift", "each face has one terminating atom for each of its outer atoms, and the search favoured arrangements that keep that layer on it under the contact"], "electron_barrier_eV": 2.32, "hole_barrier_eV": 2.97, "hse06_band_gap_eV": 5.3, "interface_energy_J_per_m2": 0.91, "interface_energy_with_no_reservoir_J_per_m2": 1.13, "values_are": "means over the cells", "cells_without_a_result": 0, "barrier_standard_error_eV": 0.28, "barrier_standard_error_is": "from these cells' scatter", "chemical_potentials_against_the_elements_eV": {"C": 0.0, "Sc": -1.61, "As": -1.61}, "cells": [{"contact_face": "(111)", "contact_strains_percent": [-0.7, -0.7], "area_angstrom2": 38.4, "formula": "C140H14As12Sc13", "electron_barrier_eV": 2.03, "hole_barrier_eV": 3.27, "interface_energy_J_per_m2": 0.93, "k_mesh": [6, 6, 1], "largest_force_eV_per_angstrom": 0.235, "relaxation_settled": true, "thickest_mixed_layer_angstrom": 0.0, "contact_atoms": 25, "contact_atoms_over_3.6_angstrom_from_the_semiconductors": 21, "structure_from_the_learned_potential": {"lattice_angstrom": [[-1.259, 6.541, 0.0], [-5.035, -4.361, 0.0], [-1.705, -1.475, 37.039]], "species": ["Sc", "Sc", "Sc", "As", "As", "As", "Sc", "Sc", "H", "H", "H", "H", "H", "H", "H", "C", "C", "C", "C", "C", "C", "C", "C", "C", "C", "C", "C", "C", "C", "C", "C", "C", "C", "C", "C", "C", "C", "C", "C", "C", "C", "C", "C", "C", "C", "C", "C", "C", "C", "C", "C", "C", "C", "C", "C", "C", "C", "C", "C", "C", "C", "C", "C", "C", "C", "C", "C", "C", "C", "C", "C", "C", "C", "C", "C", "C", "C", "C", "C", "C", "C", "C", "C", "C", "C", "C", "C", "C", "C", "C", "C", "C", "C", "C", "C", "C", "C", "C", "C", "C", "C", "C", "C", "C", "C", "C", "C", "C", "C", "C", "C", "C", "C", "C", "C", "C", "C", "C", "C", "C", "C", "C", "C", "C", "C", "C", "C", "C", "C", "C", "C", "C", "C", "C", "C", "C", "C", "C", "C", "C", "C", "C", "C", "C", "C", "C", "C", "C", "C", "C", "C", "C", "C", "C", "C", "H", "H", "H", "H", "H", "H", "H", "Sc", "Sc", "As", "As", "As", "Sc", "Sc", "Sc", "As", "As", "As", "Sc", "Sc", "Sc", "As", "As", "As"], "cartesian_positions_angstrom": [[-2.079, 3.647, -16.394], [-4.594, -3.623, -16.394], [-3.334, 0.012, -16.398], [-1.726, 1.487, -14.721], [-5.38, 0.782, -14.72], [-2.907, -2.24, -14.72], [-1.239, -0.717, -13.565], [-5.019, -1.445, -13.556], [-3.771, 2.177, -11.618], [-6.249, 2.196, -11.614], [-2.549, 0.032, -11.615], [-2.521, 4.319, -11.613], [-5.027, 0.047, -11.61], [-1.301, 2.162, -11.61], [-3.726, -2.21, -11.613], [-3.774, 2.18, -10.515], [-5.033, 0.002, -10.495], [-6.292, 2.18, -10.494], [-1.256, 2.182, -10.495], [-2.514, 0.002, -10.495], [-2.518, 4.358, -10.493], [-3.774, -2.187, -10.498], [-5.029, -1.453, -10.021], [-1.255, 0.728, -10.018], [-1.259, 5.086, -10.021], [-2.518, 2.902, -10.022], [-3.774, 0.731, -10.023], [-2.518, -1.453, -10.022], [-5.029, 2.901, -10.019], [-5.037, -1.456, -8.468], [-3.779, 0.722, -8.472], [-1.256, 5.083, -8.469], [-2.514, 2.903, -8.472], [-1.259, 0.727, -8.467], [-5.031, 2.906, -8.469], [-2.511, -1.458, -8.47], [-1.254, -0.728, -7.958], [-5.032, -2.911, -7.96], [-5.034, 1.454, -7.956], [-3.772, -0.733, -7.961], [-3.771, 3.63, -7.957], [-1.26, 3.631, -7.954], [-2.521, 1.449, -7.958], [-1.258, -0.726, -6.418], [-5.035, -2.906, -6.419], [-5.034, 1.451, -6.416], [-2.514, 1.45, -6.417], [-1.252, 3.638, -6.414], [-3.776, -0.73, -6.419], [-3.772, 3.63, -6.416], [-2.518, -0.004, -5.903], [-1.258, 2.183, -5.903], [-3.774, 2.175, -5.904], [-2.514, 4.36, -5.906], [-5.029, -0.0, -5.903], [-6.292, 2.181, -5.905], [-3.773, -2.184, -5.905], [-2.513, -0.003, -4.364], [-3.774, 2.178, -4.364], [0.004, 0.0, -4.365], [-2.516, 4.36, -4.366], [-1.257, 2.178, -4.363], [-5.035, -0.002, -4.365], [-3.778, -2.183, -4.364], [-5.035, -1.455, -3.85], [-1.258, 5.087, -3.85], [-3.773, 0.722, -3.851], [-5.032, 2.906, -3.849], [-1.256, 0.725, -3.85], [-2.515, 2.906, -3.851], [-2.518, -1.457, -3.852], [-5.036, -1.454, -2.313], [-1.259, 5.088, -2.313], [-3.777, 0.727, -2.313], [-5.036, 2.907, -2.313], [-1.259, 0.727, -2.313], [-2.518, 2.907, -2.313], [-2.518, -1.454, -2.313], [-3.777, -0.727, -1.799], [-5.036, 1.454, -1.799], [-2.518, 1.454, -1.799], [-3.777, 3.634, -1.799], [-5.036, -2.907, -1.799], [-1.259, 3.634, -1.799], [-1.259, -0.727, -1.799], [-3.777, -0.727, -0.257], [-5.036, 1.454, -0.257], [-2.518, 1.454, -0.257], [-3.777, 3.634, -0.257], [-5.036, -2.907, -0.257], [-1.259, 3.634, -0.257], [-1.259, -0.727, -0.257], [-2.518, 0.0, 0.257], [-3.777, 2.18, 0.257], [-1.259, 2.18, 0.257], [-2.518, 4.361, 0.257], [-3.777, -2.18, 0.257], [-5.036, 0.0, 0.257], [-1.259, 6.541, 0.257], [-2.518, 0.0, 1.799], [-3.777, 2.18, 1.799], [-1.259, 2.18, 1.799], [-2.518, 4.361, 1.799], [-3.777, -2.18, 1.799], [-5.036, 0.0, 1.799], [-1.259, 6.541, 1.799], [-1.259, 0.727, 2.313], [-2.518, 2.907, 2.313], [-5.036, -1.454, 2.313], [-1.259, 5.088, 2.313], [-2.518, -1.454, 2.313], [-3.777, 0.727, 2.313], [-5.036, 2.907, 2.313], [-1.26, 0.732, 3.85], [-2.521, 2.913, 3.852], [-5.036, -1.451, 3.851], [-1.26, 5.091, 3.851], [-2.517, -1.448, 3.849], [-3.773, 0.734, 3.849], [-5.035, 2.91, 3.849], [-5.034, -2.905, 4.361], [-3.781, 3.64, 4.364], [-3.777, -0.722, 4.359], [-5.034, 1.457, 4.36], [-1.26, -0.722, 4.362], [-1.259, 3.636, 4.363], [-2.517, 1.458, 4.365], [-5.032, -2.904, 5.901], [-5.03, 1.46, 5.9], [-3.778, 3.64, 5.904], [-1.256, 3.641, 5.904], [-2.516, 1.458, 5.906], [-3.777, -0.72, 5.901], [-1.258, -0.721, 5.903], [-2.518, 0.003, 6.418], [-2.517, 4.366, 6.416], [-3.774, 2.187, 6.417], [-6.291, 2.183, 6.416], [-3.777, -2.173, 6.416], [-5.034, 0.007, 6.417], [-1.255, 2.185, 6.414], [-2.514, 0.009, 7.966], [-3.776, 2.189, 7.965], [-2.515, 4.368, 7.967], [0.002, 0.008, 7.966], [-3.775, -2.169, 7.964], [-1.254, 2.188, 7.962], [-5.029, 0.001, 7.964], [-5.034, 2.918, 8.442], [-3.774, 0.734, 8.436], [-2.513, 2.912, 8.438], [-1.253, 5.092, 8.435], [-2.515, -1.444, 8.438], [-1.256, 0.735, 8.439], [-5.034, -1.449, 8.456], [-3.775, 0.685, 9.552], [-5.069, 2.946, 9.558], [-2.472, 2.938, 9.553], [-1.222, 5.068, 9.556], [-2.55, -1.463, 9.559], [-1.249, 0.768, 9.559], [-5.045, -1.451, 9.56], [-3.782, 2.182, 11.513], [-1.26, -0.727, 11.519], [-3.412, -0.044, 12.674], [-2.036, 3.61, 12.674], [-4.632, -3.565, 12.676], [-2.94, -2.179, 14.345], [-5.457, 0.726, 14.35], [-1.68, 1.452, 14.345], [-1.261, -0.73, 15.901], [-5.039, -1.456, 15.886], [-3.78, 2.177, 15.901], [-4.619, -3.639, 17.494], [-3.358, -0.005, 17.495], [-2.102, 3.628, 17.496], [-2.942, -2.188, 19.092], [-1.683, 1.447, 19.092], [-5.46, 0.719, 19.107]]}, "structure_relaxed_in_r2scan": {"lattice_angstrom": [[-1.259, 6.541, 0.0], [-5.035, -4.361, 0.0], [-1.721, -1.454, 37.152]], "species": ["Sc", "Sc", "Sc", "As", "As", "As", "Sc", "Sc", "H", "H", "H", "H", "H", "H", "H", "C", "C", "C", "C", "C", "C", "C", "C", "C", "C", "C", "C", "C", "C", "C", "C", "C", "C", "C", "C", "C", "C", "C", "C", "C", "C", "C", "C", "C", "C", "C", "C", "C", "C", "C", "C", "C", "C", "C", "C", "C", "C", "C", "C", "C", "C", "C", "C", "C", "C", "C", "C", "C", "C", "C", "C", "C", "C", "C", "C", "C", "C", "C", "C", "C", "C", "C", "C", "C", "C", "C", "C", "C", "C", "C", "C", "C", "C", "C", "C", "C", "C", "C", "C", "C", "C", "C", "C", "C", "C", "C", "C", "C", "C", "C", "C", "C", "C", "C", "C", "C", "C", "C", "C", "C", "C", "C", "C", "C", "C", "C", "C", "C", "C", "C", "C", "C", "C", "C", "C", "C", "C", "C", "C", "C", "C", "C", "C", "C", "C", "C", "C", "C", "C", "C", "C", "C", "C", "C", "C", "H", "H", "H", "H", "H", "H", "H", "Sc", "Sc", "As", "As", "As", "Sc", "Sc", "Sc", "As", "As", "As", "Sc", "Sc", "Sc", "As", "As", "As"], "cartesian_positions_angstrom": [[-2.068, 3.652, -16.529], [-4.601, -3.628, -16.525], [-3.332, -0.005, -16.53], [-1.773, 1.501, -14.828], [-5.353, 0.812, -14.817], [-2.905, -2.288, -14.816], [-1.249, -0.713, -13.788], [-5.029, -1.448, -13.783], [-3.782, 2.179, -11.628], [-6.272, 2.195, -11.621], [-2.538, 0.016, -11.619], [-2.522, 4.334, -11.623], [-5.039, 0.038, -11.623], [-1.288, 2.165, -11.619], [-3.748, -2.194, -11.624], [-3.782, 2.18, -10.528], [-5.036, 0.003, -10.514], [-6.294, 2.185, -10.512], [-1.262, 2.186, -10.509], [-2.52, -0.002, -10.509], [-2.518, 4.359, -10.513], [-3.779, -2.179, -10.515], [-5.035, -1.45, -10.031], [-1.261, 0.73, -10.029], [-1.261, 5.09, -10.031], [-2.526, 2.905, -10.028], [-3.778, 0.729, -10.028], [-2.518, -1.456, -10.027], [-5.034, 2.91, -10.026], [-5.043, -1.454, -8.481], [-3.777, 0.726, -8.479], [-1.258, 5.089, -8.481], [-2.519, 2.91, -8.48], [-1.263, 0.728, -8.481], [-5.036, 2.906, -8.478], [-2.519, -1.448, -8.478], [-1.257, -0.726, -7.966], [-5.037, -2.908, -7.969], [-5.035, 1.453, -7.964], [-3.782, -0.729, -7.968], [-3.778, 3.638, -7.969], [-1.262, 3.637, -7.962], [-2.52, 1.456, -7.966], [-1.264, -0.726, -6.423], [-5.035, -2.907, -6.427], [-5.036, 1.456, -6.422], [-2.52, 1.456, -6.424], [-1.26, 3.635, -6.42], [-3.776, -0.725, -6.427], [-3.779, 3.632, -6.428], [-2.52, 0.004, -5.907], [-1.258, 2.18, -5.91], [-3.777, 2.181, -5.907], [-2.521, 4.361, -5.912], [-5.034, 0.001, -5.912], [-6.297, 2.181, -5.912], [-3.776, -2.179, -5.913], [-2.517, 0.001, -4.366], [-3.778, 2.18, -4.366], [-0.001, 0.001, -4.37], [-2.517, 4.36, -4.37], [-1.26, 2.183, -4.369], [-5.037, 0.0, -4.37], [-3.775, -2.18, -4.371], [-5.034, -1.453, -3.855], [-1.259, 5.089, -3.854], [-3.777, 0.726, -3.854], [-5.036, 2.909, -3.854], [-1.258, 0.729, -3.854], [-2.519, 2.908, -3.854], [-2.516, -1.454, -3.854], [-5.036, -1.454, -2.313], [-1.259, 5.088, -2.313], [-3.777, 0.727, -2.313], [-5.036, 2.907, -2.313], [-1.259, 0.727, -2.313], [-2.518, 2.907, -2.313], [-2.518, -1.454, -2.313], [-3.777, -0.727, -1.799], [-5.036, 1.454, -1.799], [-2.518, 1.454, -1.799], [-3.777, 3.634, -1.799], [-5.036, -2.907, -1.799], [-1.259, 3.634, -1.799], [-1.259, -0.727, -1.799], [-3.777, -0.727, -0.257], [-5.036, 1.454, -0.257], [-2.518, 1.454, -0.257], [-3.777, 3.634, -0.257], [-5.036, -2.907, -0.257], [-1.259, 3.634, -0.257], [-1.259, -0.727, -0.257], [-2.518, 0.0, 0.257], [-3.777, 2.18, 0.257], [-1.259, 2.18, 0.257], [-2.518, 4.361, 0.257], [-3.777, -2.18, 0.257], [-5.036, 0.0, 0.257], [-1.259, 6.541, 0.257], [-2.518, 0.0, 1.799], [-3.777, 2.18, 1.799], [-1.259, 2.18, 1.799], [-2.518, 4.361, 1.799], [-3.777, -2.18, 1.799], [-5.036, 0.0, 1.799], [-1.259, 6.541, 1.799], [-1.259, 0.727, 2.313], [-2.518, 2.907, 2.313], [-5.036, -1.454, 2.313], [-1.259, 5.088, 2.313], [-2.518, -1.454, 2.313], [-3.777, 0.727, 2.313], [-5.036, 2.907, 2.313], [-1.258, 0.728, 3.854], [-2.519, 2.909, 3.854], [-5.036, -1.454, 3.854], [-1.259, 5.087, 3.854], [-2.517, -1.452, 3.854], [-3.775, 0.728, 3.854], [-5.036, 2.907, 3.854], [-5.035, -2.908, 4.37], [-3.777, 3.636, 4.367], [-3.776, -0.726, 4.367], [-5.035, 1.453, 4.366], [-1.258, -0.726, 4.366], [-1.258, 3.633, 4.369], [-2.516, 1.455, 4.368], [-5.033, -2.907, 5.911], [-5.034, 1.452, 5.908], [-3.778, 3.634, 5.909], [-1.261, 3.636, 5.911], [-2.517, 1.453, 5.91], [-3.775, -0.725, 5.908], [-1.256, -0.726, 5.908], [-2.515, -0.002, 6.423], [-2.52, 4.363, 6.423], [-3.776, 2.18, 6.422], [-6.291, 2.18, 6.422], [-3.775, -2.178, 6.422], [-5.035, -0.001, 6.422], [-1.257, 2.18, 6.421], [-2.516, 0.002, 7.972], [-3.775, 2.182, 7.972], [-2.516, 4.359, 7.971], [0.002, 0.001, 7.97], [-3.775, -2.18, 7.97], [-1.254, 2.182, 7.968], [-5.034, -0.001, 7.97], [-5.033, 2.909, 8.456], [-3.777, 0.728, 8.455], [-2.514, 2.904, 8.453], [-1.257, 5.088, 8.453], [-2.515, -1.453, 8.453], [-1.256, 0.728, 8.456], [-5.032, -1.453, 8.464], [-3.774, 0.692, 9.564], [-5.065, 2.924, 9.565], [-2.484, 2.926, 9.563], [-1.237, 5.07, 9.562], [-2.539, -1.464, 9.563], [-1.254, 0.755, 9.565], [-5.031, -1.453, 9.565], [-3.762, 2.181, 11.708], [-1.249, -0.733, 11.716], [-3.439, -0.078, 12.745], [-1.983, 3.593, 12.755], [-4.627, -3.52, 12.744], [-2.931, -2.18, 14.45], [-5.459, 0.739, 14.456], [-1.687, 1.443, 14.455], [-1.263, -0.728, 15.971], [-5.042, -1.454, 15.945], [-3.78, 2.185, 15.963], [-4.626, -3.631, 17.538], [-3.376, 0.004, 17.54], [-2.1, 3.636, 17.535], [-2.954, -2.174, 19.105], [-1.696, 1.455, 19.113], [-5.469, 0.733, 19.13]]}}, {"contact_face": "(111)", "contact_strains_percent": [-0.7, -0.7], "area_angstrom2": 38.4, "formula": "C154H14As12Sc13", "electron_barrier_eV": 2.05, "hole_barrier_eV": 3.25, "interface_energy_J_per_m2": 0.93, "k_mesh": [6, 6, 1], "largest_force_eV_per_angstrom": 0.252, "relaxation_settled": true, "thickest_mixed_layer_angstrom": 0.0, "contact_atoms": 25, "contact_atoms_over_3.6_angstrom_from_the_semiconductors": 23, "structure_from_the_learned_potential": {"lattice_angstrom": [[-1.259, 6.541, 0.0], [-5.035, -4.361, 0.0], [-0.877, -2.908, 39.094]], "species": ["Sc", "Sc", "Sc", "As", "As", "As", "Sc", "Sc", "H", "H", "H", "H", "H", "H", "H", "C", "C", "C", "C", "C", "C", "C", "C", "C", "C", "C", "C", "C", "C", "C", "C", "C", "C", "C", "C", "C", "C", "C", "C", "C", "C", "C", "C", "C", "C", "C", "C", "C", "C", "C", "C", "C", "C", "C", "C", "C", "C", "C", "C", "C", "C", "C", "C", "C", "C", "C", "C", "C", "C", "C", "C", "C", "C", "C", "C", "C", "C", "C", "C", "C", "C", "C", "C", "C", "C", "C", "C", "C", "C", "C", "C", "C", "C", "C", "C", "C", "C", "C", "C", "C", "C", "C", "C", "C", "C", "C", "C", "C", "C", "C", "C", "C", "C", "C", "C", "C", "C", "C", "C", "C", "C", "C", "C", "C", "C", "C", "C", "C", "C", "C", "C", "C", "C", "C", "C", "C", "C", "C", "C", "C", "C", "C", "C", "C", "C", "C", "C", "C", "C", "C", "C", "C", "C", "C", "C", "C", "C", "C", "C", "C", "C", "C", "C", "C", "C", "C", "C", "C", "C", "H", "H", "H", "H", "H", "H", "H", "Sc", "Sc", "As", "As", "As", "Sc", "Sc", "Sc", "As", "As", "As", "Sc", "Sc", "Sc", "As", "As", "As"], "cartesian_positions_angstrom": [[-2.913, 2.18, -16.407], [-4.169, -1.452, -16.402], [-1.652, 5.818, -16.402], [-3.345, 4.432, -14.73], [-4.526, 0.704, -14.728], [-0.866, 1.409, -14.73], [-5.008, 2.908, -13.571], [-1.235, 3.632, -13.565], [-2.512, 0.004, -11.62], [-4.98, 0.028, -11.615], [-3.722, 2.152, -11.622], [-0.037, -0.023, -11.619], [-1.257, 2.133, -11.611], [-3.764, -2.139, -11.622], [-2.551, 4.388, -11.614], [-2.512, 0.0, -10.516], [-5.027, -0.001, -10.5], [-1.255, 2.182, -10.496], [-3.769, 2.178, -10.502], [-3.773, -2.18, -10.502], [-6.294, 2.18, -10.5], [-2.514, 4.364, -10.499], [-5.029, 2.903, -10.033], [-1.257, 0.726, -10.023], [-2.515, -1.449, -10.026], [-1.25, 5.086, -10.027], [-3.767, 0.725, -10.026], [-2.514, 2.909, -10.024], [-5.031, -1.452, -10.023], [-5.027, 2.904, -8.477], [-2.509, -1.457, -8.477], [-1.253, 5.086, -8.475], [-3.768, 0.727, -8.473], [-1.251, 0.726, -8.473], [-2.512, 2.903, -8.474], [-5.029, -1.455, -8.475], [-1.253, 3.631, -7.961], [-5.03, 1.451, -7.96], [-1.252, -0.727, -7.958], [-2.507, 1.45, -7.96], [-5.026, -2.91, -7.964], [-3.769, 3.632, -7.962], [-3.768, -0.73, -7.961], [-1.255, 3.631, -6.421], [-5.031, 1.451, -6.42], [-5.031, -2.906, -6.423], [-1.254, -0.731, -6.42], [-2.515, 1.448, -6.419], [-3.774, -0.728, -6.422], [-3.772, 3.629, -6.423], [-3.774, 2.178, -5.904], [-5.031, -0.002, -5.903], [-2.512, -0.008, -5.903], [-3.769, -2.182, -5.907], [-2.514, 4.357, -5.905], [-1.256, 2.178, -5.905], [-6.29, 2.18, -5.908], [-1.256, 2.181, -4.366], [-3.776, -2.184, -4.367], [-3.774, 2.177, -4.365], [-2.518, -0.003, -4.363], [0.002, -0.001, -4.367], [-5.036, -0.0, -4.363], [-2.517, 4.36, -4.365], [-5.032, -1.454, -3.848], [-1.257, 5.086, -3.852], [-3.775, 0.724, -3.85], [-5.033, 2.905, -3.85], [-1.258, 0.726, -3.851], [-2.516, 2.906, -3.848], [-2.518, -1.457, -3.85], [-5.036, -1.454, -2.313], [-1.259, 5.088, -2.313], [-3.777, 0.727, -2.313], [-5.036, 2.907, -2.313], [-1.259, 0.727, -2.313], [-2.518, 2.907, -2.313], [-2.518, -1.454, -2.313], [-3.777, -0.727, -1.799], [-5.036, 1.454, -1.799], [-2.518, 1.454, -1.799], [-3.777, 3.634, -1.799], [-5.036, -2.907, -1.799], [-1.259, 3.634, -1.799], [-1.259, -0.727, -1.799], [-3.777, -0.727, -0.257], [-5.036, 1.454, -0.257], [-2.518, 1.454, -0.257], [-3.777, 3.634, -0.257], [-5.036, -2.907, -0.257], [-1.259, 3.634, -0.257], [-1.259, -0.727, -0.257], [-2.518, 0.0, 0.257], [-3.777, 2.18, 0.257], [-1.259, 2.18, 0.257], [-2.518, 4.361, 0.257], [-3.777, -2.18, 0.257], [-5.036, 0.0, 0.257], [-1.259, 6.541, 0.257], [-2.518, 0.0, 1.799], [-3.777, 2.18, 1.799], [-1.259, 2.18, 1.799], [-2.518, 4.361, 1.799], [-3.777, -2.18, 1.799], [-5.036, 0.0, 1.799], [-1.259, 6.541, 1.799], [-1.259, 0.727, 2.313], [-2.518, 2.907, 2.313], [-5.036, -1.454, 2.313], [-1.259, 5.088, 2.313], [-2.518, -1.454, 2.313], [-3.777, 0.727, 2.313], [-5.036, 2.907, 2.313], [-1.261, 0.728, 3.849], [-2.516, 2.908, 3.847], [-5.038, -1.454, 3.849], [-1.261, 5.089, 3.852], [-2.521, -1.454, 3.851], [-3.777, 0.73, 3.85], [-5.036, 2.907, 3.85], [-1.262, -0.726, 4.36], [-5.036, 1.453, 4.361], [-3.78, -0.724, 4.358], [-2.518, 1.456, 4.361], [-5.037, -2.907, 4.359], [-1.258, 3.635, 4.362], [-3.775, 3.632, 4.361], [-1.263, -0.721, 5.9], [-5.037, 1.457, 5.901], [-3.779, -0.726, 5.897], [-2.516, 1.46, 5.902], [-5.036, -2.903, 5.899], [-1.259, 3.638, 5.9], [-3.779, 3.637, 5.901], [-2.519, 4.364, 6.405], [-2.524, 0.005, 6.411], [-1.261, 6.546, 6.41], [-1.257, 2.186, 6.413], [-3.778, 2.184, 6.413], [-5.035, 0.002, 6.411], [-3.777, -2.178, 6.412], [-2.525, 4.361, 7.946], [-2.523, -0.003, 7.95], [-3.781, 2.178, 7.953], [-1.264, 6.54, 7.949], [-1.265, 2.177, 7.952], [-5.044, -0.002, 7.951], [-3.781, -2.18, 7.952], [-5.04, 2.906, 8.458], [-1.266, 5.087, 8.461], [-2.522, -1.453, 8.462], [-3.782, 0.722, 8.458], [-2.522, 2.907, 8.461], [-1.266, 0.723, 8.461], [-5.042, -1.456, 8.462], [-5.039, 2.902, 10.009], [-1.262, 5.085, 10.011], [-3.785, 0.716, 10.01], [-2.528, -1.454, 10.012], [-1.268, 0.722, 10.012], [-5.041, -1.457, 10.013], [-2.522, 2.901, 10.017], [-5.039, -2.915, 10.478], [-5.04, 1.45, 10.484], [-2.529, 1.446, 10.485], [-3.781, 3.632, 10.48], [-1.263, -0.732, 10.482], [-1.263, 3.632, 10.486], [-3.785, -0.732, 10.501], [-5.033, -2.866, 11.593], [-4.997, 1.425, 11.598], [-1.299, -0.754, 11.598], [-2.524, 1.401, 11.605], [-3.816, 3.65, 11.6], [-1.216, 3.646, 11.605], [-3.777, -0.722, 11.605], [-0.018, -0.004, 13.556], [-2.529, 2.912, 13.561], [-4.196, 1.387, 14.715], [-5.416, -2.136, 14.717], [-1.76, -1.431, 14.723], [-3.366, -2.909, 16.394], [-2.114, 0.728, 16.39], [-5.884, -0.002, 16.389], [-3.788, -0.728, 17.93], [-0.012, 0.001, 17.943], [-2.529, 2.909, 17.946], [-1.688, -1.452, 19.541], [-4.207, 1.453, 19.541], [-0.431, 2.179, 19.541], [-0.85, 4.362, 21.136], [-2.111, 0.727, 21.139], [-3.369, -2.907, 21.153]]}, "structure_relaxed_in_r2scan": {"lattice_angstrom": [[-1.259, 6.541, 0.0], [-5.035, -4.361, 0.0], [-0.834, -2.917, 39.28]], "species": ["Sc", "Sc", "Sc", "As", "As", "As", "Sc", "Sc", "H", "H", "H", "H", "H", "H", "H", "C", "C", "C", "C", "C", "C", "C", "C", "C", "C", "C", "C", "C", "C", "C", "C", "C", "C", "C", "C", "C", "C", "C", "C", "C", "C", "C", "C", "C", "C", "C", "C", "C", "C", "C", "C", "C", "C", "C", "C", "C", "C", "C", "C", "C", "C", "C", "C", "C", "C", "C", "C", "C", "C", "C", "C", "C", "C", "C", "C", "C", "C", "C", "C", "C", "C", "C", "C", "C", "C", "C", "C", "C", "C", "C", "C", "C", "C", "C", "C", "C", "C", "C", "C", "C", "C", "C", "C", "C", "C", "C", "C", "C", "C", "C", "C", "C", "C", "C", "C", "C", "C", "C", "C", "C", "C", "C", "C", "C", "C", "C", "C", "C", "C", "C", "C", "C", "C", "C", "C", "C", "C", "C", "C", "C", "C", "C", "C", "C", "C", "C", "C", "C", "C", "C", "C", "C", "C", "C", "C", "C", "C", "C", "C", "C", "C", "C", "C", "C", "C", "C", "C", "C", "C", "H", "H", "H", "H", "H", "H", "H", "Sc", "Sc", "As", "As", "As", "Sc", "Sc", "Sc", "As", "As", "As", "Sc", "Sc", "Sc", "As", "As", "As"], "cartesian_positions_angstrom": [[-2.919, 2.193, -16.585], [-4.181, -1.461, -16.583], [-1.652, 5.817, -16.58], [-3.347, 4.472, -14.869], [-4.48, 0.69, -14.883], [-0.895, 1.378, -14.871], [-5.002, 2.9, -13.83], [-1.22, 3.636, -13.832], [-2.522, -0.001, -11.625], [-5.02, 0.011, -11.617], [-3.754, 2.158, -11.619], [-0.018, -0.018, -11.618], [-1.249, 2.152, -11.615], [-3.769, -2.144, -11.616], [-2.544, 4.376, -11.621], [-2.519, -0.0, -10.524], [-5.037, -0.0, -10.507], [-1.258, 2.182, -10.506], [-3.776, 2.179, -10.51], [-3.777, -2.18, -10.507], [-6.295, 2.181, -10.509], [-2.518, 4.36, -10.511], [-5.035, 2.907, -10.026], [-1.263, 0.727, -10.025], [-2.518, -1.452, -10.025], [-1.259, 5.087, -10.025], [-3.776, 0.724, -10.024], [-2.516, 2.908, -10.025], [-5.035, -1.452, -10.024], [-5.033, 2.905, -8.477], [-2.519, -1.452, -8.475], [-1.261, 5.09, -8.475], [-3.778, 0.728, -8.479], [-1.259, 0.727, -8.478], [-2.518, 2.909, -8.478], [-5.035, -1.452, -8.473], [-1.258, 3.635, -7.966], [-5.035, 1.453, -7.961], [-1.26, -0.727, -7.963], [-2.52, 1.455, -7.961], [-5.033, -2.907, -7.966], [-3.777, 3.635, -7.963], [-3.776, -0.725, -7.965], [-1.26, 3.64, -6.421], [-5.035, 1.454, -6.42], [-5.033, -2.908, -6.423], [-1.263, -0.725, -6.421], [-2.521, 1.453, -6.422], [-3.779, -0.722, -6.422], [-3.776, 3.632, -6.422], [-3.775, 2.18, -5.907], [-5.036, 0.003, -5.909], [-2.52, 0.004, -5.908], [-3.774, -2.179, -5.911], [-2.522, 4.362, -5.91], [-1.261, 2.18, -5.913], [-6.295, 2.179, -5.909], [-1.259, 2.185, -4.368], [-3.776, -2.18, -4.368], [-3.776, 2.181, -4.368], [-2.519, -0.001, -4.369], [0.0, 0.0, -4.368], [-5.038, 0.0, -4.37], [-2.519, 4.36, -4.372], [-5.033, -1.454, -3.855], [-1.263, 5.087, -3.852], [-3.778, 0.728, -3.855], [-5.033, 2.907, -3.856], [-1.26, 0.729, -3.856], [-2.519, 2.908, -3.856], [-2.516, -1.454, -3.855], [-5.036, -1.454, -2.313], [-1.259, 5.088, -2.313], [-3.777, 0.727, -2.313], [-5.036, 2.907, -2.313], [-1.259, 0.727, -2.313], [-2.518, 2.907, -2.313], [-2.518, -1.454, -2.313], [-3.777, -0.727, -1.799], [-5.036, 1.454, -1.799], [-2.518, 1.454, -1.799], [-3.777, 3.634, -1.799], [-5.036, -2.907, -1.799], [-1.259, 3.634, -1.799], [-1.259, -0.727, -1.799], [-3.777, -0.727, -0.257], [-5.036, 1.454, -0.257], [-2.518, 1.454, -0.257], [-3.777, 3.634, -0.257], [-5.036, -2.907, -0.257], [-1.259, 3.634, -0.257], [-1.259, -0.727, -0.257], [-2.518, 0.0, 0.257], [-3.777, 2.18, 0.257], [-1.259, 2.18, 0.257], [-2.518, 4.361, 0.257], [-3.777, -2.18, 0.257], [-5.036, 0.0, 0.257], [-1.259, 6.541, 0.257], [-2.518, 0.0, 1.799], [-3.777, 2.18, 1.799], [-1.259, 2.18, 1.799], [-2.518, 4.361, 1.799], [-3.777, -2.18, 1.799], [-5.036, 0.0, 1.799], [-1.259, 6.541, 1.799], [-1.259, 0.727, 2.313], [-2.518, 2.907, 2.313], [-5.036, -1.454, 2.313], [-1.259, 5.088, 2.313], [-2.518, -1.454, 2.313], [-3.777, 0.727, 2.313], [-5.036, 2.907, 2.313], [-1.258, 0.729, 3.854], [-2.519, 2.907, 3.859], [-5.034, -1.453, 3.856], [-1.256, 5.087, 3.85], [-2.518, -1.456, 3.855], [-3.774, 0.726, 3.855], [-5.036, 2.907, 3.854], [-1.256, -0.727, 4.366], [-5.034, 1.453, 4.371], [-3.775, -0.727, 4.369], [-2.516, 1.452, 4.37], [-5.034, -2.908, 4.366], [-1.258, 3.634, 4.369], [-3.778, 3.632, 4.368], [-1.258, -0.729, 5.908], [-5.032, 1.452, 5.912], [-3.776, -0.728, 5.91], [-2.517, 1.453, 5.91], [-5.037, -2.907, 5.905], [-1.258, 3.632, 5.91], [-3.777, 3.631, 5.91], [-2.518, 4.359, 6.423], [-2.514, -0.001, 6.422], [-1.256, 6.54, 6.42], [-1.258, 2.179, 6.421], [-3.774, 2.177, 6.423], [-5.035, -0.001, 6.424], [-3.778, -2.182, 6.42], [-2.517, 4.355, 7.965], [-2.518, -0.001, 7.965], [-3.774, 2.18, 7.965], [-1.259, 6.542, 7.964], [-1.258, 2.181, 7.962], [-5.034, 0.0, 7.965], [-3.777, -2.186, 7.96], [-5.034, 2.904, 8.478], [-1.259, 5.087, 8.475], [-2.518, -1.458, 8.475], [-3.775, 0.726, 8.478], [-2.516, 2.904, 8.478], [-1.258, 0.728, 8.475], [-5.033, -1.454, 8.476], [-5.036, 2.906, 10.026], [-1.259, 5.088, 10.026], [-3.778, 0.727, 10.025], [-2.518, -1.453, 10.025], [-1.259, 0.728, 10.023], [-5.032, -1.452, 10.024], [-2.516, 2.91, 10.026], [-5.036, -2.906, 10.508], [-5.037, 1.453, 10.51], [-2.519, 1.455, 10.509], [-3.777, 3.633, 10.51], [-1.258, -0.726, 10.504], [-1.256, 3.634, 10.51], [-3.774, -0.725, 10.522], [-5.042, -2.872, 11.617], [-5.012, 1.44, 11.62], [-1.285, -0.75, 11.614], [-2.523, 1.424, 11.618], [-3.804, 3.656, 11.62], [-1.222, 3.653, 11.62], [-3.768, -0.725, 11.623], [-0.013, -0.0, 13.782], [-2.525, 2.915, 13.78], [-4.18, 1.343, 14.816], [-5.372, -2.103, 14.818], [-1.79, -1.415, 14.83], [-3.349, -2.918, 16.529], [-2.087, 0.736, 16.527], [-5.876, -0.002, 16.524], [-3.766, -0.728, 18.019], [0.008, -0.006, 18.035], [-2.508, 2.907, 18.041], [-1.67, -1.457, 19.608], [-4.181, 1.449, 19.61], [-0.397, 2.175, 19.611], [-0.817, 4.352, 21.18], [-2.074, 0.724, 21.186], [-3.336, -2.915, 21.202]]}}, {"contact_face": "(111)", "contact_strains_percent": [-2.5, -2.5], "area_angstrom2": 49.4, "formula": "C180H18As16Sc16", "electron_barrier_eV": 2.89, "hole_barrier_eV": 2.4, "interface_energy_J_per_m2": 0.87, "k_mesh": [4, 4, 1], "largest_force_eV_per_angstrom": 0.255, "relaxation_settled": true, "thickest_mixed_layer_angstrom": 0.0, "contact_atoms": 32, "contact_atoms_over_3.6_angstrom_from_the_semiconductors": 28, "structure_from_the_learned_potential": {"lattice_angstrom": [[7.553, 0.0, 0.0], [-3.777, 6.541, 0.0], [0.74, 1.997, 37.037]], "species": ["Sc", "Sc", "Sc", "Sc", "As", "As", "As", "As", "Sc", "Sc", "H", "H", "H", "H", "H", "H", "H", "H", "H", "C", "C", "C", "C", "C", "C", "C", "C", "C", "C", "C", "C", "C", "C", "C", "C", "C", "C", "C", "C", "C", "C", "C", "C", "C", "C", "C", "C", "C", "C", "C", "C", "C", "C", "C", "C", "C", "C", "C", "C", "C", "C", "C", "C", "C", "C", "C", "C", "C", "C", "C", "C", "C", "C", "C", "C", "C", "C", "C", "C", "C", "C", "C", "C", "C", "C", "C", "C", "C", "C", "C", "C", "C", "C", "C", "C", "C", "C", "C", "C", "C", "C", "C", "C", "C", "C", "C", "C", "C", "C", "C", "C", "C", "C", "C", "C", "C", "C", "C", "C", "C", "C", "C", "C", "C", "C", "C", "C", "C", "C", "C", "C", "C", "C", "C", "C", "C", "C", "C", "C", "C", "C", "C", "C", "C", "C", "C", "C", "C", "C", "C", "C", "C", "C", "C", "C", "C", "C", "C", "C", "C", "C", "C", "C", "C", "C", "C", "C", "C", "C", "C", "C", "C", "C", "C", "C", "C", "C", "C", "C", "C", "C", "C", "C", "C", "C", "C", "C", "C", "C", "C", "C", "C", "C", "C", "C", "C", "C", "C", "C", "H", "H", "H", "H", "H", "H", "H", "H", "H", "Sc", "Sc", "As", "As", "As", "As", "Sc", "Sc", "Sc", "Sc", "As", "As", "As", "As", "Sc", "Sc", "Sc", "Sc", "As", "As", "As", "As"], "cartesian_positions_angstrom": [[5.913, 0.425, -16.314], [4.011, 3.688, -16.296], [0.285, 3.717, -16.288], [2.172, 0.448, -16.286], [0.348, 5.939, -14.682], [2.206, 2.652, -14.655], [5.856, 2.584, -14.628], [3.976, 5.837, -14.624], [-1.506, 4.859, -13.504], [0.333, 1.562, -13.493], [2.537, 0.049, -11.625], [3.768, 2.186, -11.614], [0.061, 4.354, -11.623], [1.26, 6.542, -11.615], [2.523, 4.349, -11.615], [6.245, 2.182, -11.603], [3.749, 6.488, -11.604], [4.947, 4.316, -11.603], [1.345, 2.238, -11.606], [3.77, 2.18, -10.511], [1.255, 6.542, -10.513], [2.514, 0.005, -10.509], [2.512, 4.36, -10.512], [-0.002, 4.36, -10.508], [6.287, 2.178, -10.495], [3.768, 6.541, -10.496], [5.024, 4.356, -10.493], [1.257, 2.182, -10.495], [-1.263, 5.089, -10.036], [3.774, 0.727, -10.023], [1.254, 0.725, -10.025], [-0.005, 2.908, -10.023], [1.256, 5.089, -10.022], [5.025, 2.903, -10.015], [6.287, 0.724, -10.018], [3.766, 5.086, -10.014], [2.517, 2.909, -10.012], [3.775, 0.725, -8.474], [-1.266, 5.087, -8.477], [-0.002, 2.906, -8.472], [1.255, 0.728, -8.474], [5.03, 2.906, -8.469], [1.255, 5.088, -8.474], [6.288, 0.726, -8.471], [2.513, 2.907, -8.467], [3.773, 5.085, -8.468], [-0.006, 5.812, -7.962], [-2.523, 5.817, -7.962], [5.031, 1.454, -7.958], [-1.263, 3.632, -7.963], [1.254, 3.635, -7.959], [-0.005, 1.452, -7.961], [2.515, 1.451, -7.961], [2.514, 5.814, -7.958], [3.772, 3.632, -7.957], [-2.52, 5.816, -6.422], [5.033, 1.453, -6.42], [-1.261, 3.634, -6.421], [-0.004, 5.814, -6.421], [2.514, 1.452, -6.421], [-0.0, 1.453, -6.422], [1.256, 3.633, -6.419], [2.517, 5.814, -6.418], [3.775, 3.634, -6.42], [3.772, 2.18, -5.907], [6.294, 2.179, -5.905], [-2.521, 4.363, -5.905], [-0.001, 0.001, -5.904], [2.516, 4.36, -5.904], [1.256, 6.54, -5.904], [2.515, -0.001, -5.906], [1.256, 2.179, -5.906], [-0.002, 4.361, -5.905], [3.773, 2.18, -4.366], [-2.518, 4.363, -4.364], [7.552, 0.0, -4.365], [-1.258, 2.18, -4.363], [5.034, -0.002, -4.363], [2.515, 4.361, -4.364], [-1.26, 6.54, -4.367], [1.26, 2.181, -4.366], [-0.0, 4.36, -4.364], [5.034, 2.907, -3.852], [3.774, 5.087, -3.85], [6.292, 0.726, -3.849], [0.0, 2.907, -3.849], [-1.259, 5.087, -3.849], [1.258, 0.727, -3.851], [2.517, 2.908, -3.849], [1.258, 5.086, -3.849], [3.775, 0.726, -3.851], [5.036, 2.907, -2.313], [3.777, 5.088, -2.313], [6.294, 0.727, -2.313], [0.0, 2.907, -2.313], [-1.259, 5.088, -2.313], [1.259, 0.727, -2.313], [2.518, 2.907, -2.313], [1.259, 5.088, -2.313], [3.777, 0.727, -2.313], [-1.259, 3.634, -1.799], [-2.518, 5.814, -1.799], [0.0, 1.454, -1.799], [1.259, 3.634, -1.799], [0.0, 5.814, -1.799], [2.518, 1.454, -1.799], [3.777, 3.634, -1.799], [2.518, 5.814, -1.799], [5.036, 1.454, -1.799], [-1.259, 3.634, -0.257], [-2.518, 5.814, -0.257], [0.0, 1.454, -0.257], [1.259, 3.634, -0.257], [0.0, 5.814, -0.257], [2.518, 1.454, -0.257], [3.777, 3.634, -0.257], [2.518, 5.814, -0.257], [5.036, 1.454, -0.257], [0.0, 4.361, 0.257], [-1.259, 6.541, 0.257], [1.259, 2.18, 0.257], [2.518, 4.361, 0.257], [1.259, 6.541, 0.257], [3.777, 2.18, 0.257], [5.036, 4.361, 0.257], [0.0, 0.0, 0.257], [-1.259, 2.18, 0.257], [0.0, 4.361, 1.799], [-1.259, 6.541, 1.799], [1.259, 2.18, 1.799], [2.518, 4.361, 1.799], [1.259, 6.541, 1.799], [3.777, 2.18, 1.799], [5.036, 4.361, 1.799], [0.0, 0.0, 1.799], [-1.259, 2.18, 1.799], [1.259, 5.088, 2.313], [3.777, 0.727, 2.313], [2.518, 2.907, 2.313], [3.777, 5.088, 2.313], [6.294, 0.727, 2.313], [5.036, 2.907, 2.313], [-1.259, 5.088, 2.313], [1.259, 0.727, 2.313], [0.0, 2.907, 2.313], [1.258, 5.086, 3.85], [3.778, 0.728, 3.851], [2.518, 2.908, 3.85], [3.778, 5.087, 3.849], [6.295, 0.727, 3.85], [5.035, 2.904, 3.85], [-1.258, 5.089, 3.85], [1.261, 0.725, 3.85], [0.001, 2.908, 3.851], [1.259, 3.633, 4.363], [-1.26, 3.633, 4.362], [0.001, 1.453, 4.363], [2.518, 5.813, 4.361], [5.037, 1.452, 4.365], [3.778, 3.633, 4.363], [-2.518, 5.813, 4.362], [2.519, 1.454, 4.362], [0.001, 5.815, 4.364], [1.26, 3.635, 5.901], [-1.258, 3.633, 5.907], [2.522, 1.451, 5.904], [2.517, 5.811, 5.903], [-2.518, 5.815, 5.902], [3.777, 3.634, 5.904], [0.004, 5.815, 5.905], [5.036, 1.454, 5.907], [0.002, 1.452, 5.905], [2.518, 4.358, 6.413], [-0.001, -0.003, 6.415], [1.262, 6.542, 6.416], [-1.257, 6.539, 6.412], [3.778, 2.181, 6.416], [0.001, 4.362, 6.414], [-2.518, 4.361, 6.415], [-1.257, 2.178, 6.418], [1.263, 2.18, 6.41], [2.513, 4.357, 7.954], [0.01, 4.367, 7.958], [-1.249, 6.543, 7.957], [5.033, -0.002, 7.962], [-3.774, 6.542, 7.964], [3.779, 2.177, 7.962], [-2.516, 4.361, 7.964], [1.267, 2.182, 7.956], [-1.255, 2.178, 7.974], [3.773, 5.084, 8.433], [1.267, 0.727, 8.434], [-1.253, 5.09, 8.436], [0.009, 2.911, 8.432], [6.293, 0.72, 8.444], [5.036, 2.907, 8.442], [1.265, 5.09, 8.455], [2.523, 2.906, 8.448], [3.78, 0.726, 8.456], [1.286, 0.769, 9.542], [-1.204, 5.084, 9.544], [3.692, 5.033, 9.544], [1.269, 5.081, 9.558], [0.087, 2.951, 9.543], [2.516, 2.913, 9.551], [3.778, 0.726, 9.559], [4.985, 2.915, 9.558], [6.276, 0.678, 9.56], [-2.842, 5.66, 11.449], [-0.999, 2.362, 11.457], [1.071, 1.39, 12.572], [-0.808, 4.643, 12.572], [2.834, 4.576, 12.606], [4.695, 1.289, 12.63], [6.649, 0.238, 14.235], [4.76, 3.509, 14.234], [1.035, 3.536, 14.247], [2.911, 0.259, 14.264], [-0.878, 2.435, 15.868], [-2.771, 5.703, 15.871], [2.891, 2.43, 15.869], [1.004, 5.699, 15.869], [2.895, 4.612, 17.493], [4.783, 1.341, 17.493], [-0.884, 4.613, 17.494], [1.005, 1.342, 17.493], [4.783, 3.524, 19.118], [6.673, 0.252, 19.118], [1.004, 3.522, 19.113], [2.887, 0.25, 19.117]]}, "structure_relaxed_in_r2scan": {"lattice_angstrom": [[7.553, 0.0, 0.0], [-3.777, 6.541, 0.0], [0.734, 1.998, 37.168]], "species": ["Sc", "Sc", "Sc", "Sc", "As", "As", "As", "As", "Sc", "Sc", "H", "H", "H", "H", "H", "H", "H", "H", "H", "C", "C", "C", "C", "C", "C", "C", "C", "C", "C", "C", "C", "C", "C", "C", "C", "C", "C", "C", "C", "C", "C", "C", "C", "C", "C", "C", "C", "C", "C", "C", "C", "C", "C", "C", "C", "C", "C", "C", "C", "C", "C", "C", "C", "C", "C", "C", "C", "C", "C", "C", "C", "C", "C", "C", "C", "C", "C", "C", "C", "C", "C", "C", "C", "C", "C", "C", "C", "C", "C", "C", "C", "C", "C", "C", "C", "C", "C", "C", "C", "C", "C", "C", "C", "C", "C", "C", "C", "C", "C", "C", "C", "C", "C", "C", "C", "C", "C", "C", "C", "C", "C", "C", "C", "C", "C", "C", "C", "C", "C", "C", "C", "C", "C", "C", "C", "C", "C", "C", "C", "C", "C", "C", "C", "C", "C", "C", "C", "C", "C", "C", "C", "C", "C", "C", "C", "C", "C", "C", "C", "C", "C", "C", "C", "C", "C", "C", "C", "C", "C", "C", "C", "C", "C", "C", "C", "C", "C", "C", "C", "C", "C", "C", "C", "C", "C", "C", "C", "C", "C", "C", "C", "C", "C", "C", "C", "C", "C", "C", "C", "H", "H", "H", "H", "H", "H", "H", "H", "H", "Sc", "Sc", "As", "As", "As", "As", "Sc", "Sc", "Sc", "Sc", "As", "As", "As", "As", "Sc", "Sc", "Sc", "Sc", "As", "As", "As", "As"], "cartesian_positions_angstrom": [[5.914, 0.419, -16.433], [4.018, 3.687, -16.427], [0.292, 3.721, -16.398], [2.181, 0.451, -16.398], [0.35, 5.949, -14.756], [2.219, 2.668, -14.738], [5.82, 2.564, -14.73], [3.94, 5.821, -14.729], [-1.525, 4.847, -13.674], [0.33, 1.559, -13.673], [2.538, 0.025, -11.627], [3.772, 2.178, -11.623], [0.037, 4.366, -11.623], [1.258, 6.536, -11.615], [2.519, 4.36, -11.629], [6.272, 2.19, -11.618], [3.775, 6.512, -11.625], [4.977, 4.336, -11.618], [1.313, 2.213, -11.617], [3.776, 2.179, -10.521], [1.262, 6.542, -10.513], [2.521, -0.002, -10.516], [2.518, 4.359, -10.527], [0.002, 4.362, -10.512], [6.295, 2.181, -10.508], [3.778, 6.542, -10.516], [5.032, 4.36, -10.508], [1.259, 2.183, -10.506], [-1.261, 5.086, -10.031], [3.778, 0.727, -10.027], [1.261, 0.727, -10.032], [-0.0, 2.908, -10.027], [1.264, 5.088, -10.029], [5.032, 2.907, -10.025], [6.297, 0.728, -10.025], [3.774, 5.087, -10.029], [2.521, 2.909, -10.029], [3.777, 0.727, -8.478], [-1.26, 5.085, -8.481], [0.004, 2.909, -8.477], [1.259, 0.729, -8.481], [5.034, 2.907, -8.477], [1.259, 5.088, -8.478], [6.298, 0.724, -8.478], [2.518, 2.904, -8.483], [3.779, 5.09, -8.48], [-0.003, 5.814, -7.965], [-2.515, 5.818, -7.966], [5.039, 1.451, -7.965], [-1.258, 3.632, -7.968], [1.263, 3.634, -7.962], [0.001, 1.456, -7.966], [2.517, 1.452, -7.966], [2.519, 5.814, -7.963], [3.773, 3.636, -7.968], [-2.52, 5.814, -6.423], [5.036, 1.45, -6.422], [-1.261, 3.636, -6.426], [-0.001, 5.811, -6.422], [2.519, 1.452, -6.425], [0.001, 1.453, -6.422], [1.261, 3.636, -6.42], [2.518, 5.814, -6.422], [3.775, 3.636, -6.425], [3.777, 2.181, -5.91], [6.294, 2.182, -5.913], [-2.518, 4.361, -5.907], [-0.001, -0.0, -5.908], [2.518, 4.363, -5.905], [1.258, 6.537, -5.908], [2.516, -0.001, -5.91], [1.262, 2.181, -5.912], [-0.001, 4.357, -5.907], [3.773, 2.18, -4.366], [-2.522, 4.364, -4.365], [7.554, 0.0, -4.368], [-1.256, 2.178, -4.37], [5.035, -0.004, -4.367], [2.515, 4.362, -4.365], [-1.263, 6.542, -4.367], [1.258, 2.179, -4.371], [0.002, 4.36, -4.366], [5.036, 2.906, -3.855], [3.772, 5.09, -3.852], [6.293, 0.724, -3.856], [0.001, 2.906, -3.855], [-1.258, 5.087, -3.857], [1.256, 0.728, -3.853], [2.514, 2.909, -3.853], [1.257, 5.086, -3.851], [3.776, 0.723, -3.855], [5.036, 2.907, -2.313], [3.777, 5.088, -2.313], [6.294, 0.727, -2.313], [0.0, 2.907, -2.313], [-1.259, 5.088, -2.313], [1.259, 0.727, -2.313], [2.518, 2.907, -2.313], [1.259, 5.088, -2.313], [3.777, 0.727, -2.313], [-1.259, 3.634, -1.799], [-2.518, 5.814, -1.799], [0.0, 1.454, -1.799], [1.259, 3.634, -1.799], [0.0, 5.814, -1.799], [2.518, 1.454, -1.799], [3.777, 3.634, -1.799], [2.518, 5.814, -1.799], [5.036, 1.454, -1.799], [-1.259, 3.634, -0.257], [-2.518, 5.814, -0.257], [0.0, 1.454, -0.257], [1.259, 3.634, -0.257], [0.0, 5.814, -0.257], [2.518, 1.454, -0.257], [3.777, 3.634, -0.257], [2.518, 5.814, -0.257], [5.036, 1.454, -0.257], [0.0, 4.361, 0.257], [-1.259, 6.541, 0.257], [1.259, 2.18, 0.257], [2.518, 4.361, 0.257], [1.259, 6.541, 0.257], [3.777, 2.18, 0.257], [5.036, 4.361, 0.257], [0.0, 0.0, 0.257], [-1.259, 2.18, 0.257], [0.0, 4.361, 1.799], [-1.259, 6.541, 1.799], [1.259, 2.18, 1.799], [2.518, 4.361, 1.799], [1.259, 6.541, 1.799], [3.777, 2.18, 1.799], [5.036, 4.361, 1.799], [0.0, 0.0, 1.799], [-1.259, 2.18, 1.799], [1.259, 5.088, 2.313], [3.777, 0.727, 2.313], [2.518, 2.907, 2.313], [3.777, 5.088, 2.313], [6.294, 0.727, 2.313], [5.036, 2.907, 2.313], [-1.259, 5.088, 2.313], [1.259, 0.727, 2.313], [0.0, 2.907, 2.313], [1.259, 5.089, 3.854], [3.776, 0.727, 3.853], [2.52, 2.906, 3.853], [3.776, 5.086, 3.855], [6.294, 0.726, 3.852], [5.036, 2.907, 3.852], [-1.262, 5.084, 3.854], [1.257, 0.727, 3.854], [-0.005, 2.904, 3.853], [1.256, 3.632, 4.362], [-1.261, 3.631, 4.368], [-0.002, 1.452, 4.366], [2.519, 5.815, 4.365], [5.036, 1.454, 4.368], [3.778, 3.632, 4.366], [-2.519, 5.814, 4.369], [2.516, 1.452, 4.37], [-0.004, 5.814, 4.365], [1.257, 3.632, 5.904], [-1.259, 3.633, 5.908], [2.52, 1.453, 5.911], [2.518, 5.813, 5.907], [-2.518, 5.812, 5.912], [3.777, 3.633, 5.908], [0.0, 5.815, 5.907], [5.038, 1.454, 5.912], [-0.0, 1.452, 5.908], [2.514, 4.358, 6.417], [-0.001, -0.0, 6.418], [1.26, 6.539, 6.423], [-1.26, 6.541, 6.424], [3.778, 2.181, 6.425], [-0.0, 4.359, 6.418], [-2.516, 4.358, 6.419], [-1.256, 2.182, 6.422], [1.258, 2.18, 6.418], [2.515, 4.362, 7.966], [0.0, 4.362, 7.967], [-1.256, 6.545, 7.971], [5.034, -0.004, 7.972], [-3.778, 6.539, 7.967], [3.776, 2.177, 7.973], [-2.514, 4.361, 7.968], [1.263, 2.18, 7.965], [-1.256, 2.182, 7.972], [3.777, 5.084, 8.446], [1.256, 0.726, 8.449], [-1.258, 5.091, 8.453], [0.005, 2.909, 8.445], [6.293, 0.726, 8.454], [5.033, 2.907, 8.457], [1.258, 5.086, 8.466], [2.52, 2.909, 8.462], [3.78, 0.727, 8.466], [1.266, 0.757, 9.558], [-1.229, 5.08, 9.562], [3.712, 5.044, 9.556], [1.263, 5.092, 9.568], [0.059, 2.944, 9.554], [2.528, 2.908, 9.564], [3.787, 0.732, 9.568], [5.001, 2.907, 9.569], [6.279, 0.697, 9.565], [-2.832, 5.669, 11.591], [-0.981, 2.377, 11.591], [1.109, 1.407, 12.646], [-0.77, 4.662, 12.646], [2.83, 4.559, 12.652], [4.697, 1.277, 12.672], [6.644, 0.233, 14.312], [4.756, 3.505, 14.312], [1.031, 3.54, 14.341], [2.911, 0.265, 14.348], [-0.883, 2.429, 15.922], [-2.775, 5.698, 15.924], [2.894, 2.432, 15.934], [1.006, 5.702, 15.934], [2.891, 4.612, 17.54], [4.779, 1.342, 17.54], [-0.886, 4.612, 17.54], [1.003, 1.342, 17.54], [4.776, 3.522, 19.146], [6.664, 0.251, 19.146], [1.003, 3.526, 19.156], [2.888, 0.254, 19.158]]}}], "notes_on_the_results": {"notes": ["the search could add or remove atoms at the chemical potentials given, as if from a reservoir, and the interface energy includes what that gained; had the two crystals been their only source, with pure elements left over, the same cells would give 1.13 J/m², or less if those elements reacted in turn"]}, "run_times": ["structure search with the learned potential PET-MAD, 3 runs (179 to 230 atoms): 1,131 to 1,422 s each on 16 vCPUs (AMD EPYC).", "r²SCAN relaxation in our DFT code, 3 runs (179 to 230 atoms): 134 to 218 s each on 16 vCPUs (Intel Xeon).", "r²SCAN single point in our DFT code, 3 runs (179 to 230 atoms): 599 to 1,808 s each on 16 vCPUs (Intel Xeon)."]}